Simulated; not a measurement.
{"formula": "MnMoN2", "space_group": "P6_3/mmc", "property": "surface energy and band edges", "of": {"face": "(1 0 -1 1)", "termination": "half a plane of Mo, with half a plane of N at 0.53 Å, half a plane of N at 0.93 Å, half a plane of Mn at 1.03 Å, half a plane of N at 1.12 Å, half a plane of N at 1.52 Å, half a plane of Mo at 2.05 Å and Mn at 2.26 Å beneath it as cut"}, "method": {"name": "r²SCAN on a slab", "program": "dft"}, "notes": ["The cut isn't flat, but goes round some atoms.", "The slab is bare and stoichiometric. A learned potential (PET-OMat) chose its cut and starting positions, from which r²SCAN relaxed it, with its middle held.", "The remaining notes are on the crystal's structure and ground state.", "r²SCAN can choose the wrong magnetic order, or give one to a crystal that really has none."], "caution": "Some of these results are doubtful; see the notes after them.", "structure": {"cell": {"a": 2.926, "c": 10.763}, "sites": [["Mn", "2a", 0, 0, 0], ["Mo", "2c", "1/3", "2/3", 0.25], ["N", "4f", "1/3", "2/3", 0.6303]], "relaxed_in": "r²SCAN", "starting_structure": "a calculated one from the Materials Cloud three-dimensional crystals database, as copied in the data set Massive Atomic Diversity", "slab": {"atoms": 160, "thickness_A": 12.3, "surface_cell": {"a": 5.85, "b": 22.11, "gamma": 90.0}}}, "values": {"surface_energy_J_per_m2": null, "ionisation_energy_eV": null, "electron_affinity_eV": null}, "ground_state": {"method": "r²SCAN", "program": "dft", "energy_above_hull_meV_per_atom": 0, "magnetic_order": "antiferromagnetic"}, "notes_on_the_results": {"notes": ["Those differ slightly, which adds to the error of any difference between the runs, and can by itself fail a check.", "The slab, or the cell that it's set against, may not have kept the crystal's state of spins and orbitals, since the slab has under a quarter of that cell's gap. So its figures are unreliable, and none is given as a value.", "The cut breaks 15.5 Mn–N (2.16 to 2.23 Å), 12.4 Mo–Mo (2.93 Å) and 12.4 Mo–N (2.13 Å) bonds per nm², besides 21.7 Mn–Mo (3.15 to 3.21 Å) and 12.4 Mn–Mn (2.87 to 2.99 Å) contacts, for the two new faces together.", "The remaining notes are on the crystal's structure and ground state.", "A non-collinear magnetic order, of which none was calculated, is likely to be lower.", "In its magnetic order, a distortion shifts atoms by up to 0.06 Å, which is averaged out in the structure that is given.", "Without a U, the gap in r²SCAN of a compound with moments on an open d shell can be several times too narrow."], "on_the_method": {"known_error": "None applies, since it gives no value."}}, "run_times": {"this_property": ["The learned potential PET-OMat, first guess at the structure, which DFT may not use (32 atoms): 9 s on 4 vCPUs (Intel Xeon).", "The learned potential PET-OMat, screening and relaxations of candidate slabs, 6 runs: from 11 s (at most 96 atoms) to 7.1 min (at most 96 atoms, 7 faces) on 16 vCPUs (AMD EPYC), summing to 17 min.", "r²SCAN relaxation in a fixed cell, 9 runs (spin-polarised, cell with vacuum): from 40 s (32 atoms, 20 k-points, 5 steps) to 21 min (160 atoms, 14 k-points, 6 steps) on 16 vCPUs (AMD EPYC), summing to 44 min.", "r²SCAN relaxation in a fixed cell, 3 runs (14 k-points, spin-polarised, cell with vacuum): from 8.7 min (160 atoms, 5 steps) to 44 min (256 atoms, 7 steps) on 32 vCPUs, summing to 68 min.", "r²SCAN single point, 12 runs (spin-polarised): from 16 s (32 atoms, 120 k-points) to 28 min (160 atoms, 30 k-points, cell with vacuum) on 16 vCPUs (AMD EPYC), summing to 75 min.", "r²SCAN single point with band energies, 2 runs (spin-polarised): 14 s (32 atoms, 64 k-points, bands at 1 k-point) and 11 min (128 atoms, 60 k-points, bands at 18 k-points, cell with vacuum) on 16 vCPUs (AMD EPYC).", "r²SCAN single point with band energies (32 atoms, 24 k-points, bands at 1 k-point, spin-polarised): 21 s on 4 vCPUs (AMD EPYC).", "HSE06 single point with band energies (32 atoms, 24 k-points, bands at 5 k-points, spin-polarised): 55 s on 16 vCPUs (AMD EPYC).", "PBEsol+U single point (32 atoms, 8 k-points, spin-polarised): 7 s on 4 vCPUs (AMD EPYC).", "HSE06 single point (32 atoms, 24 k-points, spin-polarised): 3.5 min on 16 vCPUs (AMD EPYC).", "HSE06 single point (96 atoms, 8 k-points, spin-polarised, cell with vacuum): 14 min on 32 vCPUs (AMD EPYC).", "HSE06 single point (32 atoms, 16 k-points, spin-polarised, cell with vacuum): 3.1 min on 16 vCPUs (AMD EPYC).", "r²SCAN single point, out of memory, 2 runs (256 atoms, 30 k-points, spin-polarised, cell with vacuum): 29 to 34 s each on 16 vCPUs (AMD EPYC).", "Together these used 86 vCPU-hours.", "These runs were for 4 cuts of its faces together."]}}